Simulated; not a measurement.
{"material": "amorphous SiO₂/largely crystalline HfO₂ with an oxide layer of 75% Ti and 25% Sr", "family": "dipole layers between amorphous silica and largely crystalline hafnia", "design": {"dopant": "Ti", "codopant": "Sr", "share": 25}, "added_cations_1e14_per_cm2": {"Sr": 1.81, "Ti": 5.44}, "method": "Learned potentials made this structure. NEP89 quenched the two films, and PET-MAD relaxed them, and then, with every mass set to 25 u, melted the middle of the stack at 5000 K, held it at 3200 K for 4.5 ps, cooled it to 1400 K in 9 ps and then to 100 K, and relaxed it. r²SCAN at 500 eV (PAW, Γ point, dipole correction) then relaxed it for up to 12 steps, towards 0.12 eV/Å. Atoms tagged 0 stayed where the potentials put them, and those tagged 2 moved as one body. The undoped stacks' and crystalline oxides' values were calculated beforehand in the DFT code, with the same PAW files. A threshold shift is the vacuum step of a blank, which is the same stack with a layer of HfO₂, less this stack's.", "check_against_measurements": "This method missed its check: for six elements, differences between mean shifts were 0.32 V off, where 0.25 was allowed and predicting no change gives 0.44. That supports a large change's direction, and not its size. The other quantities are unchecked. Measured with Sr alone, in other stacks: the most negative of five caps of unknown dose (Kirsch et al., Applied Physics Letters, 2008), whose shifts were 0.25 to 0.6 V in size (Sivasubramani et al., VLSI Symposium 2007). Measured with Ti alone, in other stacks: about +0.25 V for 1 nm of its oxide (Maeng et al., Applied Physics Letters 96, 082905, 2010).", "limits": "There is no silicon channel, gate metal or fixed charge, and the layer was put at the interface by hand. The potentials have no explicit long-range electrostatics. PET-MAD's energies favour large dipoles more than r²SCAN's do, so it probably exaggerates differences between layers. The slab's free faces can set its gap. The melt's height is fixed by an assumed volume for each oxide, which the added thickness mostly repeats.", "note": "This is one small glass. Its step scatters from glass to glass by 0.6 to 1.2 V, depending on the layer, so only the mean of many is a prediction. A state's shares are as the DFT code divides it among the atoms, and another division would give other shares.", "zero_of_the_shifts": "The blank only adds HfO₂ to HfO₂, which should shift nothing, yet its vacuum step lies 0.26 ± 0.05 V from that of the stack with no layer, for an unknown cause. So the zero of these shifts is unsure by about that much, and those from the blank were mostly more negative than the measured ones.", "threshold_shift_of_all_cells_V": {"mean": -0.443, "standard_error": 0.079, "cells": 128, "mean_from_the_stack_with_no_layer": -0.178}, "r2SCAN": {"vacuum_step_hafnia_less_silica_eV": -0.905, "slab_gap_eV": 2.973, "highest_filled_state_shares": {"O": 0.95, "Si": 0.0, "Hf": 0.05, "Ti": 0.0, "Sr": 0.0}, "lowest_empty_state_shares": {"O": 0.2, "Si": 0.01, "Hf": 0.03, "Ti": 0.77, "Sr": 0.0}, "threshold_shift_V": -0.071, "largest_force_left_eV_per_angstrom": 0.112, "dopants": {"Sr": {"effective_coordination_number": 5.8, "oxygen_bond_angstrom": 2.564, "share_of_its_oxygens_on_Si": 0.23, "share_of_its_oxygens_on_Hf": 0.85}, "Ti": {"effective_coordination_number": 4.49, "oxygen_bond_angstrom": 1.876, "share_of_its_oxygens_on_Si": 0.27, "share_of_its_oxygens_on_Hf": 0.77}}, "Si_O_Si_bridges": 43, "oxygens_on_one_Si": 10, "O_O_bonds": 0}, "structure_from_the_learned_potentials": {"cell_angstrom": [10.5, 10.5, 29.0], "elements": "O O O O O O Si O Si Si Si O O O O O Si Si Si O O O O O O Si Si Si O O O Si O O O O Si O O O O Si O O O O Si Si O O Si Si O O Si O O O O O Si Si Si Si O O O Si O O O Si O O Hf O O Hf O Hf O O O Hf O Hf O O O O Hf O Hf Hf Hf Hf O O O O O O Hf O O O Hf O Hf O O O O Hf O O Hf Hf O O O Hf O O Hf O Hf O O O Hf Hf O O O Hf Hf O O O O Hf O O O O O O O O O Ti O O Sr O Ti Ti O Ti O Sr Ti O O Ti", "tags": "1011100110110100010100100110001000010111100100001000111100111110010101012111221222212211122121112112112221111211222212122112211221112212211122211111111111111111111111", "positions_angstrom": [[7.795, 2.543, 9.909], [5.072, 6.774, 6.459], [5.71, 5.598, 9.648], [7.47, 3.956, 12.173], [9.209, 6.006, 12.513], [7.881, 7.636, 6.122], [1.552, 8.604, 6.465], [5.637, 8.084, 10.762], [4.161, 5.176, 9.756], [4.148, 9.952, 6.297], [8.291, 10.338, 11.601], [3.558, 6.299, 10.778], [2.979, 3.093, 6.367], [5.567, 10.062, 15.473], [3.766, 5.393, 8.189], [9.77, 1.144, 8.554], [4.413, 2.364, 6.598], [6.077, 8.204, 12.326], [8.202, 1.289, 8.958], [3.866, 3.697, 10.406], [1.189, 4.68, 7.948], [5.832, 3.13, 6.29], [1.686, 8.25, 11.65], [2.469, 7.542, 7.329], [9.342, 5.638, 5.401], [2.041, 6.739, 11.083], [4.57, 8.951, 14.802], [9.357, 4.074, 5.848], [6.7, 7.83, 8.314], [0.802, 9.751, 7.328], [1.356, 6.554, 9.635], [0.252, 5.694, 8.809], [4.373, 0.968, 5.75], [9.897, 6.681, 7.809], [2.63, 5.498, 5.866], [7.703, 6.65, 10.465], [3.447, 0.871, 8.751], [8.045, 1.318, 12.23], [0.77, 9.886, 9.89], [5.695, 2.171, 11.525], [10.428, 3.674, 13.558], [7.42, 2.819, 6.57], [1.883, 1.278, 8.568], [3.273, 2.03, 12.548], [0.444, 3.66, 5.76], [4.423, 2.023, 8.186], [1.805, 4.212, 6.492], [0.62, 0.262, 8.568], [7.341, 9.258, 12.358], [3.784, 10.035, 7.89], [9.432, 7.019, 6.269], [6.34, 7.835, 6.736], [4.879, 8.846, 13.216], [9.78, 5.159, 9.99], [6.38, 7.072, 9.724], [1.516, 5.726, 12.227], [8.34, 2.939, 5.162], [7.462, 1.465, 7.503], [6.468, 6.77, 12.986], [3.752, 0.93, 10.331], [4.134, 2.265, 11.186], [9.155, 6.342, 10.935], [2.77, 2.052, 14.067], [3.541, 6.37, 6.914], [8.438, 3.956, 7.246], [7.974, 10.479, 9.975], [2.795, 9.296, 5.592], [7.262, 2.538, 11.46], [5.598, 9.187, 6.172], [9.834, 9.922, 12.004], [0.24, 7.899, 5.725], [0.318, 8.968, 11.106], [7.84, 3.105, 21.82], [0.886, 1.57, 16.929], [9.051, 6.4, 16.132], [5.844, 5.059, 16.627], [7.839, 10.106, 21.821], [4.001, 1.351, 22.317], [6.251, 10.352, 18.1], [1.336, 6.6, 23.412], [7.883, 1.353, 23.777], [10.368, 6.602, 22.018], [10.367, 3.102, 22.02], [4.805, 3.034, 19.606], [2.63, 4.851, 23.788], [1.336, 3.1, 23.413], [3.059, 4.981, 16.532], [8.746, 2.676, 18.174], [8.714, 2.17, 15.599], [7.883, 4.853, 23.775], [6.59, 3.1, 23.407], [3.833, 1.608, 15.257], [9.253, 4.851, 22.305], [1.799, 4.007, 17.773], [0.064, 2.682, 15.254], [7.57, 10.482, 19.634], [0.19, 1.351, 23.833], [9.033, 8.438, 20.076], [9.061, 1.38, 20.208], [5.443, 1.35, 23.838], [6.011, 2.411, 16.487], [8.989, 10.356, 18.142], [1.336, 10.1, 23.413], [0.189, 4.852, 23.834], [2.589, 6.604, 21.831], [0.897, 2.896, 19.253], [7.617, 3.611, 16.707], [6.534, 1.683, 19.977], [4.929, 0.778, 16.941], [10.366, 10.1, 22.022], [9.799, 7.208, 17.89], [3.887, 1.265, 20.152], [5.114, 10.101, 22.025], [6.59, 6.6, 23.406], [2.63, 1.354, 23.79], [5.443, 8.35, 23.838], [4.369, 3.768, 15.77], [9.253, 1.351, 22.305], [0.898, 0.17, 19.365], [2.588, 3.105, 21.83], [7.84, 6.605, 21.82], [3.111, 6.659, 19.636], [3.817, 2.842, 17.845], [2.631, 8.353, 23.787], [4.002, 8.35, 22.316], [6.713, 7.187, 18.682], [8.387, 6.516, 19.343], [5.443, 4.85, 23.838], [7.882, 8.352, 23.775], [0.246, 4.186, 16.525], [2.832, 10.064, 19.693], [10.44, 8.958, 18.613], [0.189, 8.35, 23.835], [5.114, 3.101, 22.025], [1.653, 5.665, 18.73], [6.59, 10.1, 23.407], [9.254, 8.351, 22.305], [8.896, 4.743, 20.205], [3.153, 10.466, 17.604], [3.968, 8.484, 20.251], [5.114, 6.6, 22.024], [4.001, 4.85, 22.317], [2.588, 10.107, 21.831], [4.003, 4.809, 20.159], [0.207, 6.492, 14.906], [4.773, 7.549, 15.577], [2.496, 3.538, 14.597], [9.856, 7.768, 10.664], [8.33, 5.285, 17.623], [8.088, 4.884, 15.024], [4.197, 6.935, 18.014], [10.389, 1.633, 18.685], [1.427, 1.143, 14.443], [7.576, 7.654, 16.043], [2.276, 7.205, 16.323], [3.01, 9.383, 15.104], [0.202, 5.412, 13.408], [1.87, 0.058, 16.123], [0.668, 9.352, 16.601], [7.93, 3.117, 19.822], [5.451, 4.265, 14.107], [7.984, 10.136, 15.899], [5.779, 6.827, 17.079], [6.531, 3.913, 18.973], [1.77, 8.275, 19.097], [6.917, 5.067, 13.511]]}, "structure_after_r2SCAN": {"cell_angstrom": [10.5, 10.5, 29.0], "elements": "O O O O O O Si O Si Si Si O O O O O Si Si Si O O O O O O Si Si Si O O O Si O O O O Si O O O O Si O O O O Si Si O O Si Si O O Si O O O O O Si Si Si Si O O O Si O O O Si O O Hf O O Hf O Hf O O O Hf O Hf O O O O Hf O Hf Hf Hf Hf O O O O O O Hf O O O Hf O Hf O O O O Hf O O Hf Hf O O O Hf O O Hf O Hf O O O Hf Hf O O O Hf Hf O O O O Hf O O O O O O O O O Ti O O Sr O Ti Ti O Ti O Sr Ti O O Ti", "tags": "1011100110110100010100100110001000010111100100001000111100111110010101012111221222212211122121112112112221111211222212122112211221112212211122211111111111111111111111", "positions_angstrom": [[7.817, 2.559, 9.889], [5.072, 6.774, 6.459], [5.724, 5.626, 9.646], [7.53, 3.999, 12.144], [9.202, 6.089, 12.51], [7.881, 7.636, 6.122], [1.552, 8.604, 6.465], [5.643, 8.14, 10.741], [4.179, 5.199, 9.752], [4.148, 9.952, 6.297], [8.327, 10.377, 11.588], [3.575, 6.328, 10.762], [2.979, 3.093, 6.367], [5.632, 10.275, 15.408], [3.766, 5.393, 8.189], [9.77, 1.144, 8.554], [4.413, 2.364, 6.598], [6.098, 8.289, 12.3], [8.202, 1.289, 8.958], [3.898, 3.718, 10.376], [1.189, 4.68, 7.948], [5.832, 3.13, 6.29], [1.709, 8.27, 11.636], [2.469, 7.542, 7.329], [9.342, 5.638, 5.401], [2.054, 6.762, 11.055], [4.638, 9.156, 14.748], [9.357, 4.074, 5.848], [6.7, 7.83, 8.314], [0.802, 9.751, 7.328], [1.366, 6.563, 9.612], [0.252, 5.694, 8.809], [4.373, 0.968, 5.75], [9.897, 6.681, 7.809], [2.63, 5.498, 5.866], [7.713, 6.696, 10.46], [3.447, 0.871, 8.751], [8.085, 1.36, 12.214], [0.804, 9.885, 9.877], [5.734, 2.198, 11.497], [10.433, 3.82, 13.558], [7.42, 2.819, 6.57], [1.883, 1.278, 8.568], [3.319, 2.126, 12.527], [0.444, 3.66, 5.76], [4.423, 2.023, 8.186], [1.805, 4.212, 6.492], [0.62, 0.262, 8.568], [7.388, 9.298, 12.335], [3.784, 10.035, 7.89], [9.432, 7.019, 6.269], [6.34, 7.835, 6.736], [4.921, 8.999, 13.161], [9.781, 5.185, 9.998], [6.382, 7.102, 9.732], [1.515, 5.754, 12.186], [8.34, 2.939, 5.162], [7.462, 1.465, 7.503], [6.481, 6.864, 12.961], [3.769, 0.949, 10.328], [4.172, 2.294, 11.162], [9.163, 6.384, 10.927], [2.824, 2.235, 14.043], [3.541, 6.37, 6.914], [8.438, 3.956, 7.246], [7.98, 10.488, 9.971], [2.795, 9.296, 5.592], [7.298, 2.581, 11.444], [5.598, 9.187, 6.172], [9.872, 9.962, 11.986], [0.24, 7.899, 5.725], [0.342, 8.989, 11.099], [7.982, 3.37, 21.765], [0.994, 1.784, 16.905], [9.089, 6.639, 16.072], [5.904, 5.288, 16.571], [7.981, 10.371, 21.766], [4.143, 1.616, 22.262], [6.394, 10.636, 18.023], [1.478, 6.865, 23.358], [8.025, 1.618, 23.722], [10.51, 6.867, 21.964], [10.509, 3.367, 21.966], [4.915, 3.29, 19.548], [2.773, 5.116, 23.734], [1.478, 3.365, 23.358], [3.131, 5.219, 16.455], [8.856, 2.923, 18.137], [8.784, 2.375, 15.601], [8.025, 5.118, 23.721], [6.732, 3.365, 23.352], [3.876, 1.804, 15.243], [9.395, 5.116, 22.25], [1.897, 4.267, 17.736], [0.132, 2.859, 15.256], [7.694, 10.746, 19.594], [0.332, 1.616, 23.778], [9.161, 8.685, 20.032], [9.178, 1.644, 20.161], [5.586, 1.615, 23.783], [6.077, 2.641, 16.424], [9.115, 10.612, 18.109], [1.478, 10.365, 23.358], [0.331, 5.117, 23.78], [2.732, 6.869, 21.776], [1.003, 3.152, 19.207], [7.68, 3.835, 16.695], [6.655, 1.937, 19.953], [5.023, 1.006, 16.884], [10.508, 10.365, 21.967], [9.851, 7.491, 17.801], [4.01, 1.513, 20.088], [5.256, 10.366, 21.97], [6.732, 6.864, 23.351], [2.773, 1.619, 23.735], [5.585, 8.614, 23.783], [4.438, 3.991, 15.72], [9.396, 1.616, 22.25], [1.007, 0.415, 19.345], [2.73, 3.37, 21.775], [7.983, 6.869, 21.765], [3.217, 6.919, 19.59], [3.906, 3.1, 17.798], [2.773, 8.618, 23.732], [4.145, 8.615, 22.261], [6.806, 7.436, 18.628], [8.483, 6.776, 19.283], [5.585, 5.115, 23.783], [8.024, 8.617, 23.72], [0.346, 4.393, 16.478], [2.945, 10.316, 19.652], [10.555, 9.198, 18.575], [0.331, 8.614, 23.78], [5.256, 3.365, 21.97], [1.752, 5.928, 18.674], [6.732, 10.364, 23.352], [9.396, 8.615, 22.25], [8.998, 5.006, 20.144], [3.259, 10.689, 17.567], [4.095, 8.742, 20.193], [5.257, 6.865, 21.969], [4.143, 5.115, 22.262], [2.73, 10.372, 21.776], [4.14, 5.073, 20.101], [0.242, 6.709, 14.853], [4.837, 7.76, 15.525], [2.567, 3.737, 14.523], [9.877, 7.8, 10.639], [8.417, 5.528, 17.576], [8.139, 5.084, 14.99], [4.272, 7.177, 17.95], [10.507, 1.869, 18.651], [1.478, 1.337, 14.42], [7.619, 7.884, 15.982], [2.34, 7.43, 16.266], [3.087, 9.602, 15.044], [0.219, 5.546, 13.412], [1.978, 0.281, 16.095], [0.781, 9.575, 16.572], [8.05, 3.371, 19.772], [5.525, 4.406, 14.046], [8.045, 10.365, 15.902], [5.858, 7.053, 17.03], [6.638, 4.126, 18.868], [1.88, 8.525, 19.067], [7.0, 5.174, 13.463]]}, "run_times": ["melt and quench of 2 cells with the learned potential PET-MAD, 64 runs (166 atoms): 2,059 to 6,243 s each on 4 vCPUs (AMD EPYC, Intel Xeon).", "r²SCAN relaxation, 128 runs (166 atoms): 95 to 902 s each on 16 vCPUs (AMD EPYC, Intel Xeon).", "HSE06 single point, 4 runs (166 atoms): 474 to 616 s each on 16 vCPUs (AMD EPYC)."]}